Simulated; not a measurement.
{"formula": "Li2InCrO4", "space_group": "I-4m2", "property": "effective masses", "method": {"name": "r²SCAN+U without spin–orbit coupling or phonons, as the bare bands' conductivity masses, averaged over each edge's carriers at 300 K", "program": "The DFT code and BoltzTraP2 26.3.1"}, "notes": ["A carrier's mass is the harmonic mean over directions.", "The distance to the next band is the least at one k-point, among the states within 0.1 eV of the edge.", "The masses are averaged over magnetic domains.", "Spin–orbit coupling on its heavy atoms can change the masses markedly.", "The moments are held in their order, which a real crystal may have lost at 300 K. Another order, even of nearly the same energy, can halve or double a heavy mass.", "Values are capped at 50 mₑ. A heavier mass is only rough, and the interpolation's noise can make it far too light.", "These masses can depend strongly on the U, and with the same U two codes differed by a quarter in one of our tests. Real carriers in such a crystal may hop as small polarons, which are left out.", "The remaining notes are on the crystal's structure and ground state.", "In our tests on oxides, the gap in r²SCAN with a U missed measured ones by 0.5 eV on average, and was about as often too wide as too narrow.", "r²SCAN+U can choose the wrong magnetic order, or give one to a crystal that really has none."], "caution": "Some of these results are doubtful; see the notes after them.", "values": {"electron_mass_mₑ": 1.0, "electron_masses_by_direction_mₑ": {"in the ab plane": 0.67, "along c": "over 50"}, "electron_density_of_states_mass_mₑ": 2.9, "effective_density_of_conduction_states_at_300_K_per_cm3": 1.2e+20, "distance_to_the_next_conduction_band_of_its_spin_eV": 0.52, "hole_mass_mₑ": 4.2, "hole_masses_by_direction_mₑ": {"in the ab plane": 3.4, "along c": 8.0}, "hole_density_of_states_mass_mₑ": 9.5, "effective_density_of_valence_states_at_300_K_per_cm3": 7.4e+20, "distance_to_the_next_valence_band_of_its_spin_eV": 0.04}, "structure": {"cell": {"a": 4.144, "c": 9.179}, "sites": [["Li", "2a", 0, 0, 0], ["Li", "2c", 0, 0.5, 0.25], ["In", "2b", 0, 0, 0.5], ["Cr", "2d", 0, 0.5, 0.75], ["O", "4e", 0, 0, 0.2585], ["O", "4f", 0, 0.5, 0.5335]], "relaxed_in": "r²SCAN+U (U = 1 eV on Cr)", "starting_structure": "a calculated one from the Alexandria database"}, "ground_state": {"method": "r²SCAN+U", "program": "dft", "energy_above_hull_meV_per_atom": 64, "magnetic_order": "antiferromagnetic"}, "notes_on_the_results": {"notes": ["Electrons: 0.67 mₑ in the ab plane and 510 along c, with a harmonic mean of 1.00. Their density-of-states mass, with all bands and valleys, is 2.91 mₑ. At the edge's own wavevector, the next band of its spin lies 0.63 eV higher. Among the states within 0.1 eV of the edge, that vertical distance falls to about 0.52 eV.", "HSE06 puts a band edge in another valley, so the masses may differ from these.", "The magnetic cell is twice as large as the crystal's primitive cell. That folds the bands, so the next band can be the same one, brought from another wavevector."], "on_the_method": {"known_error": "We have no test on magnets or on bands as narrow as its holes', whose masses depend strongly on the functional and the U, and whose real carriers often hop as small polarons."}}, "run_times": {"this_property": ["r²SCAN+U single point with band energies, 5 runs (16 atoms, 240 k-points, spin-polarised): from 21 s (bands at 60 k-points) to 62 s (bands at 320 k-points) on 16 vCPUs (Intel Xeon), summing to 3.7 min.", "BoltzTraP2, band interpolation and Boltzmann transport (16 atoms, 8 bands, 566 irreducible k-points): 10 s on 4 vCPUs (AMD EPYC).", "Together these used 60 vCPU-minutes."]}}